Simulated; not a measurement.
{"formula": "La2MnNi4Ge3", "space_group": "P-4m2", "property": "magnetic ground state among collinear orders", "method": {"name": "r²SCAN", "program": "dft", "known_error": "On metals of V to Ni other than oxides and halides in our tests, it told rightly whether a magnet has a net moment or is an antiferromagnet in 82 of 96, made strong magnets' net moments 14% too large on average, and gave moments to 13 of 22 that have no magnetic order. Its competing phases and elements may have used any of our builds. Put on one zero, their energies agreed within 0.13 meV per atom in nine of ten, but about one magnetic run in fifty ended in another state."}, "notes": ["The moments are spins alone, and a site's is that within a sphere whose radius is about 0.4 of its atom's shortest bond.", "Plain r²SCAN's moments in the antiferromagnetic metals that we tested were about right where the measured ones are large, but 1 to 2 μB too high where those are about 2 μB or less. Plain r²SCAN also gives moments, small or large, to many metals that have no magnetic order."], "caution": "Some of these results are doubtful; see the notes after them.", "values": {"magnetic_order": "antiferromagnetic", "kind_of_order_is_decided_in_this_method": true, "net_moment_μB_per_formula_unit": 0.0, "site_moments_μB": {"Mn": [3.73, -3.73]}, "list_of_orders": [{"order": "the ground state's order (spins opposed in all of the Mn–Mn pairs at 4.17 Å and all at 9.83 Å)", "energy_meV_per_magnetic_atom": -59}, {"order": "spins opposed in all of the Mn–Mn pairs at 4.17 Å and half at 9.83 Å", "energy_meV_per_magnetic_atom": -52}, {"order": "spins opposed in all of the Mn–Mn pairs at 4.17 Å and none at 9.83 Å", "energy_meV_per_magnetic_atom": -43}, {"order": "spins opposed in half of the Mn–Mn pairs at 4.17 Å and all at 9.83 Å", "energy_meV_per_magnetic_atom": -21}, {"order": "parallel spins", "energy_meV_per_magnetic_atom": 0}]}, "structure": {"cell": {"a": 4.181, "c": 9.784}, "sites": [["La", "2g", 0, 0.5, 0.2553], ["Mn", "1a", 0, 0, 0], ["Ni", "1c", 0.5, 0.5, 0.5], ["Ni", "1d", 0, 0, 0.5], ["Ni", "2g", 0, 0.5, 0.8716], ["Ge", "1b", 0.5, 0.5, 0], ["Ge", "2g", 0, 0.5, 0.6233]], "relaxed_in": "r²SCAN", "starting_structure": "a calculated one from the Alexandria database"}, "ground_state": {"method": "r²SCAN", "program": "dft", "energy_above_hull_meV_per_atom": 32}, "notes_on_the_results": {"notes": ["By their coarse meshes of k-points, the list's energies can be several meV off.", "Spins are opposed in all of the Mn–Mn pairs at 4.18 Å and in none at 5.91 Å. The spins form alternating (111) layers, 2.8 Å apart.", "This is the lowest state found from seven collinear starts. The list's distances and energies, per Mn, are from rougher runs with fewer k-points, on the structure relaxed from parallel spins. With the two compared states relaxed and with the full k-points, this state lies 76 meV per Mn below parallel spins. The list leaves out further states, from −4.8 up."]}}